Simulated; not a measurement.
{"formula": "Na5AgCl6", "space_group": "C2/m", "property": "spin–orbit splittings at the band edges", "method": {"name": "r²SCAN with spin–orbit coupling", "program": "dft", "known_error": "In our tests on 11 semiconductors with no atom heavier than tellurium, r²SCAN's split-off energies were typically 5% under the measured ones (in Carrier and Wei, arXiv:cond-mat/0403409), while its gaps are usually too narrow, and its spin splittings have had only one test against measurement (Sakano et al., arXiv:1205.3005)."}, "notes": ["The bands, and so the gap, were made self-consistent with spin–orbit coupling, with no atom moved.", "The crystal has an inversion, which with time reversal keeps every level twofold, so no band's spins are split.", "Coordinates of k are in the reciprocal axes of the conventional cell.", "The remaining notes are on the crystal's structure and ground state.", "r²SCAN puts Cu's and Ag's filled d levels too high, so such a compound's gap is typically 1 to 2 eV too narrow, and can close."], "structure": {"cell": {"a": 6.855, "b": 11.873, "c": 6.853, "beta": 109.46}, "sites": [["Na", "2a", 0, 0, 0], ["Na", "4g", 0, 0.3348, 0], ["Na", "4h", 0, 0.167, 0.5], ["Ag", "2d", 0, 0.5, 0.5], ["Cl", "4i", 0.25, 0, 0.749], ["Cl", "8j", 0.25, 0.3335, 0.7502]], "relaxed_in": "r²SCAN", "starting_structure": "a calculated one from the Alexandria database"}, "values": {"r²SCAN_gap_without_the_coupling_eV": 3.93, "r²SCAN_gap_with_the_coupling_eV": 3.91, "valence_top_at": "zone-boundary point k = (0, 1, 0)", "conduction_bottom_at": "Γ", "valence_spin_splitting_meV": 0, "valence_spin_splitting_coefficient_α_eV_Å": 0, "conduction_spin_splitting_meV": 0, "conduction_spin_splitting_coefficient_α_eV_Å": 0}, "ground_state": {"method": "r²SCAN", "program": "dft", "energy_above_hull_meV_per_atom": 3, "magnetic_order": "none"}, "notes_on_the_results": {"notes": ["Without the coupling, neither edge is a threefold level that lies clear of the other bands, so no split-off energy is given."]}, "run_times": {"this_property": ["r²SCAN+SOC single point with band energies (12 atoms, 36 k-points, with a search for the band edges over many further k-points): 13 s on 16 vCPUs (Intel Xeon)."]}}